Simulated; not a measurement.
{"formula": "BaB2Se4", "space_group": "Cccm", "property": "effective masses", "method": {"name": "r²SCAN+rVV10 without spin–orbit coupling or phonons, as the bare bands' conductivity masses, averaged over each edge's carriers at 300 K", "program": "The DFT code and BoltzTraP2 26.3.1", "known_error": "In our tests against HSE06 with spin–orbit coupling, r²SCAN's mean masses were 8% off for the electrons of 12 semiconductors and 13% off for the holes of nine, which were mostly too light."}, "notes": ["A carrier's mass is the harmonic mean over directions.", "The distance to the next band is the least at one k-point, among the states within 0.1 eV of the edge.", "Coordinates of k are in the reciprocal axes of the conventional cell.", "The remaining notes are on the crystal's structure and ground state.", "The crystal lies 16 meV per atom above another structure of this formula, one built by analogy with a form of BaB₂S₄, in space group Cc.", "The gap in r²SCAN+rVV10 is typically 20 to 30% too narrow, by our tests."], "values": {"electron_mass_mₑ": 0.54, "electron_masses_by_direction_mₑ": {"along c": 0.48, "along b": 0.51, "along a": 0.65}, "electron_density_of_states_mass_mₑ": 0.54, "effective_density_of_conduction_states_at_300_K_per_cm3": 9.9e+18, "conduction_bottom_at": "zone-boundary point k = (0, 1, 0)", "distance_to_the_next_conduction_band_eV": 1.08, "hole_mass_mₑ": 0.72, "hole_masses_by_direction_mₑ": {"along b": 0.57, "along c": 0.82, "along a": 0.85}, "hole_density_of_states_mass_mₑ": 1.6, "effective_density_of_valence_states_at_300_K_per_cm3": 5.2e+19, "valence_top_at": "Γ", "distance_to_the_next_valence_band_eV": 0.0}, "structure": {"cell": {"a": 5.542, "b": 11.079, "c": 11.089}, "sites": [["Ba", "4a", 0, 0, 0.25], ["B", "8l", 0.0002, 0.2517, 0], ["Se", "8k", 0.25, 0.25, 0.1393], ["Se", "8l", 0.2495, 0.8894, 0]], "relaxed_in": "r²SCAN+rVV10", "starting_structure": "a calculated one, made by putting other elements into a structure from the Materials Project or the Crystallography Open Database and relaxing it with the learned potential PET-OMat"}, "ground_state": {"method": "r²SCAN+rVV10", "program": "dft", "energy_above_hull_meV_per_atom": 16, "magnetic_order": "none"}, "run_times": {"this_property": ["r²SCAN+rVV10 single point with band energies, 6 runs (14 atoms, 24 k-points): from 8 s (bands at 40 k-points) to 26 s (bands at 252 k-points) on 16 vCPUs (AMD EPYC), summing to 1.9 min.", "r²SCAN+rVV10 single point with band energies (14 atoms, 24 k-points, bands at 1 k-point): 10 s on 4 vCPUs (AMD EPYC).", "BoltzTraP2, band interpolation and Boltzmann transport (14 atoms, 5 bands, 674 irreducible k-points): 16 s on 4 vCPUs (AMD EPYC).", "Together these used 33 vCPU-minutes."]}}